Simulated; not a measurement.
{"formula": "LaScO3", "space_group": "Pnma", "property": "relaxed structure and ground state", "method": {"name": "BLYP", "program": "dft", "in_general": "The crystal is relaxed with density functional theory in a plane-wave PAW code, using BLYP, a GGA functional, with spin. DFT starts from a learned potential's guess (PET-MAD or PET-OMat) where that lies near the starting structure, and from the starting structure too where the guess goes far. A few collinear magnetic orders are tried wherever a moment survives, and the relaxation keeps the starting symmetry unless such an order lowers it. All this is at 0 K, for perfectly ordered crystals, without zero-point energy, spin–orbit coupling, a Hubbard U or long-range dispersion forces."}, "values": {"volume_Å3_per_atom": 13.97, "density_g_per_cm3": 5.51, "formation_energy_eV_per_atom": -3.659, "band_gap_eV": 3.86, "least_direct_gap_eV": 3.86, "magnetic_order": "none"}, "structure": {"cell": {"a": 5.903, "b": 8.229, "c": 5.751}, "sites": [["La", "4c", 0.0468, 0.25, 0.4883], ["Sc", "4a", 0, 0, 0], ["O", "4c", 0.4638, 0.25, 0.6013], ["O", "8d", 0.2029, 0.5537, 0.7029]], "relaxed_in": "BLYP", "starting_structure": "a measured one from the Crystallography Open Database", "before_relaxation": {"space_group": "Pnma", "cell": {"a": 5.791, "b": 8.095, "c": 5.68}, "sites": [["La", "4c", 0.0428, 0.25, 0.49], ["Sc", "4a", 0, 0, 0], ["O", "4c", 0.4723, 0.25, 0.5968], ["O", "8d", 0.2042, 0.5521, 0.7073]]}}, "measured": ["Measured at an unlisted temperature: a = 5.791 Å, b = 8.095 Å and c = 5.680 Å (Liferovich and Mitchell, Journal of Solid State Chemistry 177, 2188, 2004; COD 1532823). The relaxed volume is 4.9% larger. In the measured cell, the relaxed fractional coordinates put every atom within 0.06 Å of its measured place."], "notes_on_the_results": {"notes": ["Relaxed LaScO₃: space group Pnma, 20 atoms in the primitive cell, 13.97 Å³ per atom, 5.51 g/cm³", "Neighbours: La has 8 O at 2.41 to 2.94 Å [2 more O at 3.43 to 3.50 Å]. Sc has 6 O (2 at 2.13 and 4 at 2.15 Å) [ScO₆ octahedron]. O1 has 2 Sc at 2.15 Å (146° apart) and 2 La at 2.41 and 2.55 Å. O2 has 2 Sc at 2.13 and 2.15 Å (148° apart) and 3 La (1 at 2.45, 1 at 2.74 and 1 at 2.94 Å). The shortest La–Sc distance is 3.38 Å.", "Formation energy: −3.659 eV per atom, from double hcp La (space group P6_3/mmc), hcp Sc (space group P6_3/mmc) and O₂ molecules.", "Magnetism: no moments survive from a start with parallel spins.", "Band gap (BLYP): 3.86 eV, direct, at Γ."]}, "run_times": {"this_calculation": ["BLYP single point, 2 runs (20 atoms): 10 s (150 k-points) and 13 s (36 k-points, spin-polarised) on 4 vCPUs (AMD EPYC).", "BLYP relaxation (20 atoms, 36 k-points, 7 steps): 20 s on 4 vCPUs (AMD EPYC).", "BLYP single point with band energies (20 atoms, 36 k-points, bands at 72 k-points): 7 s on 16 vCPUs (AMD EPYC).", "BLYP single point with band energies, 2 runs (20 atoms, 36 k-points): 10 s (bands at 19 k-points) and 12 s (bands at 15 k-points) on 4 vCPUs (AMD EPYC).", "Together these used 6.2 vCPU-minutes."]}}